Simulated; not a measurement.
{"subject": "Segregation of Cu in place of Si to the Σ9 (221)[1-10] symmetric tilt boundary of CoSi2 (fluorite)", "series": ["Guests in place of Si at the Σ9 (221)[1-10] symmetric tilt boundary of CoSi2 (fluorite), in which the guest changes", "Cu in place of Si at the grain boundaries of CoSi2 (fluorite), in which the boundary changes"], "method": "Plane-wave PAW r²SCAN, at a cutoff of 510 eV, with no spin–orbit coupling, zero-point energy or entropy. The periodic cell has 252 sites and one guest for every 1.27 nm² of the boundary, 11.3 Å from its images. Its size is fixed, and its second boundary, whose atoms are held, is 12.5 Å away. The learned potential PET-MAD proposed forms at the boundary from 55 starts. r²SCAN relaxed 7 of those forms, mostly the likeliest to be lowest. The perfect crystal, in a cell of 96 sites, was searched likewise. Throughout, the perfect crystal included, the guest replaces one Si atom. It may prefer another sort of site, which isn't compared here. A guest beside a vacancy wasn't tried, and a large one may lie lower there. Relaxations ran to 0.015 eV/Å, looser than the program's default, on 4 k-points with a Gaussian smearing of 0.25 eV. Each energy is a single point on 20 k-points, at a smearing of 0.15 eV, with a search for lower electronic states, extrapolated to no smearing. In those the program solves a few k-points and interpolates to the rest, which isn't its default, and the search's trials take a coarser mesh. The other cells' meshes are about as dense. The other methods are such single points on r²SCAN's lowest structures, scaled to their own volume of CoSi2: PBEsol (390 eV, lengths × 0.9993) and RPBE (390 eV, lengths × 1.0144). Neighbours are an element's atoms up to 1.25 times as far as its nearest. A segregation energy is a form's energy less that of the guest's lowest form in the perfect crystal, so a negative one means that the boundary binds it. Whether the guest would dissolve or precipitate isn't tested.", "known_errors": "In our tests on 6 cases in conducting compounds, twice the area moved the lowest segregation energy by 0.03 eV on average (3% of the mean size, and at most 0.05 eV), and the change in the work of separation by 0.02 eV on average (2% of the mean size, and at most 0.03 eV). Harder searches on other potentials found a form over 0.05 eV lower, in the bulk or at the boundary, in 1 of 20 random cases, and on the faces in 1 of 20. The wider cells were of NiAl, RuAl and TiN, the searches were in those, ZrN and TaN, and neither had a silicide or an antisite. ", "lab_check": "Too few measurements could be compared to pass or fail our segregation energies in conducting compounds. Against the only one, a loosely measured free energy in NiAl, r²SCAN bound the guest too strongly, by 438% of the measured size.", "clean_boundary": {"method": "r²SCAN", "crystal": "fluorite", "sigma": 9, "disorientation_deg": 38.94, "energy_J_m2": 0.974, "excess_volume_A": 0.09, "work_of_separation_J_m2": 2.75, "roomiest_hole_radius_A": 2.41, "roomiest_hole_radius_in_the_bulk_A": 2.3, "repeat_in_coincidence_cells": 1, "found_by": "A search of 718 trials on interatomic potentials, ranked by the learned PET-MAD, varied the grains' slide, the boundary's number of atoms and its repeat, at the crystal's composition. r²SCAN relaxed the lowest candidates, and this is the lowest of those that ended soundly, or the simplest that ties with it. Another form lies within 3% of its energy."}, "in_the_perfect_crystal": [{"form": "in place of Si", "r²SCAN": {"site_without_the_guest": {"neighbours": "4 Co at a mean 2.30 Å and 6 Si at a mean 2.66 Å", "Voronoi_volume_A3": 13.5}, "guest_to_neighbours_A": {"Co": [2.33, 2.33, 2.33, 2.33], "Si": [2.67, 2.67, 2.67, 2.67, 2.67, 2.67]}, "guest_Voronoi_volume_A3": 13.8, "largest_move_of_the_host_A": 0.03, "guest_Bader_charge_e": 0.09}}], "at_the_boundary": [{"form": "in place of Si, 2.0 Å from the plane", "such_places_per_nm2": 4.72, "r²SCAN": {"site_without_the_guest": {"neighbours": "3 Co at a mean 2.24 Å and 5 Si at a mean 2.55 Å", "Voronoi_volume_A3": 13.9}, "guest_to_neighbours_A": {"Si": [2.24, 2.5, 2.54, 2.54, 2.71], "Co": [2.29, 2.38, 2.38]}, "guest_Voronoi_volume_A3": 14.2, "largest_move_of_the_host_A": 0.11, "guest_Bader_charge_e": -0.19, "segregation_energy_eV": -0.61}}, {"form": "in place of Si, 0.8 Å from the plane (the roomiest site)", "such_places_per_nm2": 4.72, "r²SCAN": {"site_without_the_guest": {"neighbours": "4 Co at a mean 2.36 Å and 6 Si at a mean 2.69 Å", "Voronoi_volume_A3": 14.7}, "guest_off_that_site_A": 0.35, "guest_to_neighbours_A": {"Si": [2.43, 2.63, 2.63, 2.86, 2.88, 2.95, 2.97], "Co": [2.45, 2.45, 2.46, 2.47]}, "guest_Voronoi_volume_A3": 15.4, "largest_move_of_the_host_A": 0.19, "guest_Bader_charge_e": 0.12, "segregation_energy_eV": -0.61}}, {"form": "off its site, 0.5 Å from the plane, with one Si site left empty 2.6 Å away", "such_places_per_nm2": 4.72, "r²SCAN": {"site_without_the_guest": {"neighbours": "3 Co at a mean 2.24 Å and 4 Si at a mean 2.53 Å", "Voronoi_volume_A3": 14.2}, "guest_off_that_site_A": 2.65, "guest_to_neighbours_A": {"Si": [2.38, 2.43, 2.43, 2.46, 2.49, 2.66, 2.67], "Co": [2.54, 2.57, 2.59, 2.61, 2.84]}, "guest_Voronoi_volume_A3": 12.0, "largest_move_of_the_host_A": 1.15, "guest_Bader_charge_e": 0.07, "segregation_energy_eV": -0.43}}, {"form": "off its site, 0.4 Å from the plane, with one Si site (the tightest) left empty 2.2 Å away", "such_places_per_nm2": 4.72, "r²SCAN": {"site_without_the_guest": {"neighbours": "4 Co at a mean 2.22 Å and 5 Si at a mean 2.61 Å", "Voronoi_volume_A3": 12.9}, "guest_off_that_site_A": 2.22, "guest_to_neighbours_A": {"Si": [2.47, 2.47, 2.48, 2.61, 2.61, 2.63, 2.63], "Co": [2.5, 2.5, 2.62, 2.63, 2.68]}, "guest_Voronoi_volume_A3": 12.4, "largest_move_of_the_host_A": 0.42, "guest_Bader_charge_e": 0.1, "segregation_energy_eV": -0.21}}, {"form": "in place of Si, 2.7 Å from the plane", "such_places_per_nm2": 4.72, "r²SCAN": {"site_without_the_guest": {"neighbours": "4 Co at a mean 2.32 Å and 6 Si at a mean 2.62 Å", "Voronoi_volume_A3": 13.1}, "guest_to_neighbours_A": {"Co": [2.36, 2.45, 2.48, 2.48], "Si": [2.54, 2.55, 2.55, 2.57, 2.58, 2.62]}, "guest_Voronoi_volume_A3": 13.2, "largest_move_of_the_host_A": 0.16, "guest_Bader_charge_e": 0.03, "segregation_energy_eV": -0.17}}, {"form": "in place of Si, 3.6 Å from the plane", "such_places_per_nm2": 4.72, "r²SCAN": {"site_without_the_guest": {"neighbours": "4 Co at a mean 2.32 Å and 6 Si at a mean 2.61 Å", "Voronoi_volume_A3": 13.1}, "guest_to_neighbours_A": {"Co": [2.37, 2.42, 2.42, 2.46], "Si": [2.43, 2.43, 2.52, 2.67, 2.67, 2.68]}, "guest_Voronoi_volume_A3": 13.2, "largest_move_of_the_host_A": 0.17, "guest_Bader_charge_e": 0.03, "segregation_energy_eV": -0.15}}], "lowest_form": {"segregation_energy_eV": {"r²SCAN": -0.61, "PBEsol": -0.62, "RPBE": -0.53}, "agreement": "The methods agree on the sign. In r²SCAN, PBEsol and RPBE the boundary binds the guest. They span 0.09 eV, or 15% of the largest."}, "cohesion": {"method": "The cell is parted at the weakest cut that was found for the clean boundary (others may be as weak) by 13 Å of vacuum, with a dipole correction, and relaxed. The change in the work of separation is the guest's energy on the faces less that in its lowest form at the boundary (Rice and Wang's measure), so a positive one strengthens it and a negative one embrittles it. This is ideal brittle parting, with no plasticity, and it matters only as far as the guest gathers there. r²SCAN relaxed 8 of the potential's forms on the faces.", "lab_check": "Too few measurements could be compared to pass or fail our changes to cohesion in conducting compounds. r²SCAN had the right sign for 0 of 2 guests that mechanical tests find to strengthen NiAl's boundaries, or for 2 of 2 with the guest left where the cut finds it. No other compound was checked.", "with_the_guest_in_its_lowest_form_on_or_just_under_either_face": {"form": "1.0 Å beneath the outermost plane of a face that ends in Co and Si, though open to the vacuum, with one Si site left empty 2.3 Å away", "r²SCAN": {"site_without_the_guest": {"neighbours": "3 Co at a mean 2.27 Å and 4 Si at a mean 2.62 Å"}, "guest_off_that_site_A": 2.29, "guest_to_neighbours_A": {"Si": [2.37, 2.38, 2.41, 2.5, 2.54], "Co": [2.53, 2.57, 2.63, 2.8]}, "largest_move_of_the_host_A": 0.21, "guest_Bader_charge_e": 0.01, "change_in_work_function_eV": -0.03, "segregation_energy_eV": -0.69}, "change_in_work_of_separation_eV_per_guest": {"r²SCAN": -0.08, "PBEsol": 0.01, "RPBE": -0.08}, "at_this_coverage": {"r²SCAN": {"J_m2": -0.01, "percent_of_the_clean_work": -0.4}}, "agreement": "In r²SCAN and RPBE it lowers the work of separation of the boundary. In PBEsol the value is within 0.05 eV of zero. They span 0.09 eV, or 112% of the largest."}, "with_the_guest_left_where_that_cut_finds_it": {"form": "in place of Si, 1.4 Å beneath the outermost plane of a face that ends in Co and Si, though open to the vacuum", "r²SCAN": {"site_without_the_guest": {"neighbours": "3 Co at a mean 2.28 Å and 4 Si at a mean 2.64 Å"}, "guest_to_neighbours_A": {"Co": [2.34, 2.38, 2.38], "Si": [2.51, 2.75, 2.8, 2.81]}, "largest_move_of_the_host_A": 0.06, "guest_Bader_charge_e": 0.1, "change_in_work_function_eV": -0.04, "segregation_energy_eV": -0.43}, "change_in_work_of_separation_eV_per_guest": {"r²SCAN": 0.18, "PBEsol": 0.26, "RPBE": 0.08}, "at_this_coverage": {"r²SCAN": {"J_m2": 0.02, "percent_of_the_clean_work": 0.8}}, "agreement": "The methods agree on the sign. In r²SCAN, PBEsol and RPBE it raises the work of this parting, which isn't the easiest. They span 0.18 eV, or 69% of the largest."}}, "structure": {"about": "The lowest form at the boundary, relaxed in r²SCAN, in Å, from the guest outwards. The boundary is normal to z.", "cell": [[11.276, 0.0, 0.0], [0.0, 11.276, 0.0], [0.0, 0.0, 24.979]], "atoms": "Cu 0.00 0.00 0.00; Si 0.01 0.84 2.08; Co 0.00 -1.88 -1.32; Co -1.93 1.38 -0.22; Co 1.93 1.38 -0.22; Si 0.01 -2.28 1.02; Si -1.84 -0.53 -1.67; Si 1.84 -0.53 -1.67; Si 0.00 2.58 -0.83; Co 0.01 -1.10 3.21; Co -1.88 1.99 2.47; Co 1.90 1.99 2.47; Si 1.88 1.94 -2.53; Si -1.89 -3.06 -0.90; Si 1.89 -3.06 -0.90; Si -1.89 1.94 -2.53; Si -0.01 -1.20 -3.51; Si -3.76 0.07 -0.14; Si 3.76 0.07 -0.14; Si -1.87 3.39 0.81; Si 1.88 3.39 0.81; Si -1.86 -2.26 2.93; Si 1.88 -2.26 2.93; Si -1.87 0.12 3.74; Si 1.89 0.12 3.74; Si 0.01 3.32 2.69; Co -1.87 -3.64 1.26; Co 1.88 -3.64 1.26; Co 1.87 0.08 -3.89; Co -1.88 0.08 -3.89; Co -3.76 -1.80 -1.25; Co 3.76 -1.80 -1.25; Si -3.74 0.81 2.09; Si 3.76 0.81 2.09; Co 0.00 3.19 -3.01; Si -3.76 -2.31 1.05; Si 3.76 -2.31 1.05; Si 0.00 1.33 -4.35; Co 0.00 4.52 0.52; Si 0.00 -3.70 -2.65; Si -3.76 2.63 -0.85; Si 3.76 2.63 -0.85; Co -3.75 -1.12 3.23; Si 0.00 -4.81 1.62; Co 3.76 -1.12 3.22; Si 3.75 -1.19 -3.48; Si -3.76 -1.19 -3.48; Si 0.00 5.09 -1.74; Si 0.00 -3.00 4.57; Si 0.00 -0.52 5.48; Si -1.87 2.59 4.62; Si 1.88 2.59 4.62; Si -3.76 3.32 2.69; Si 3.78 3.32 2.68; Co -1.88 -4.95 -2.21; Co 1.88 -4.95 -2.21; Co -0.01 -3.06 -4.87; Co 3.76 3.20 -3.02; Co -3.76 3.20 -3.02; Co -5.64 1.34 -0.24; Si -1.88 -5.52 -0.01; Si 1.88 -5.52 -0.01; Si 1.87 -1.78 -5.26; Si -1.88 -1.78 -5.26; Si -3.76 -3.67 -2.63; Si 3.76 -3.67 -2.63; Si 3.75 1.33 -4.35; Si -3.76 1.33 -4.35; Co -3.76 4.52 0.52; Co 3.77 4.52 0.52; Si -5.64 -0.54 -1.71; Si 1.88 4.44 -3.52; Si -1.88 4.44 -3.52; Co -1.87 -4.30 3.96; Co 1.88 -4.30 3.96; Co -1.87 0.71 5.94; Co 1.88 0.71 5.94; Co 0.00 3.85 4.98; Si -3.75 -4.81 1.62; Si 3.76 -4.81 1.63; Si 1.87 0.70 -6.12; Si 1.87 -4.31 -4.41; Si -1.89 0.70 -6.12; Si -1.88 -4.31 -4.41; Co -5.63 1.98 2.46; Si -5.64 -3.05 -0.88; Si 5.64 1.95 -2.54; Si -0.01 3.84 -5.23; Si -3.76 5.11 -1.75; Si 3.76 5.11 -1.75; Si -5.63 3.37 0.79; Si -3.75 -3.00 4.58; Si 3.76 -3.00 4.58; Si -3.75 -0.52 5.48; Si 0.00 1.98 6.37; Si 3.76 -0.52 5.48; Si -5.63 -2.27 2.95; Si -5.63 0.12 3.74; Si 0.01 -5.56 3.85; Co -5.63 -3.65 1.27; Co -0.01 1.96 -6.55; Co 5.63 0.08 -3.89; Co 3.75 -3.05 -4.86; Co -3.76 -3.05 -4.86; Co 0.00 -2.43 6.75; Co -3.75 3.84 4.98; Co 3.76 3.84 4.98; Si -0.01 -2.44 -7.05; Si 3.75 3.85 -5.23; Si -3.77 3.85 -5.23; Si -1.88 -3.69 6.27; Si 1.88 -3.69 6.27; Si -1.88 -1.18 7.26; Si 1.88 -1.18 7.26; Si -3.76 1.97 6.37; Si 3.76 1.97 6.37; Si -1.88 5.11 5.44; Si 1.88 5.11 5.44; Si -5.63 2.59 4.61; Si -3.75 -5.56 3.86; Si 3.77 -5.56 3.86; Co 3.75 1.96 -6.55; Co -3.77 1.96 -6.55; Co -5.64 -4.93 -2.20; Co 1.87 -1.17 -7.51; Co -1.89 -1.17 -7.51; Si -0.01 0.08 -7.87; Si -5.63 -5.52 0.00; Co 1.87 5.10 -5.74; Co -1.89 5.10 -5.74; Si 5.63 -1.78 -5.26; Si 1.87 3.19 -7.01; Si -1.89 3.19 -7.01; Si -0.01 -4.93 -6.22; Si 5.64 4.46 -3.52; Co -3.76 -2.44 6.75; Co 3.76 -2.44 6.75; Co -5.63 -4.30 3.98; Co -5.63 0.71 5.94; Si 5.63 -4.30 -4.40; Si 3.75 -2.44 -7.04; Si 5.63 0.70 -6.12; Si -3.77 -2.44 -7.04; Si 1.88 1.34 8.14; Si -1.88 1.34 8.14; Si 0.00 4.45 7.23; Si 3.75 0.08 -7.87; Si -3.77 0.08 -7.87; Si 3.75 -4.92 -6.21; Si -3.76 -4.92 -6.21; Co 0.00 2.60 8.59; Si -0.01 2.55 -8.75; Si 0.00 -1.79 8.97; Si 0.00 -4.30 8.09; Si -5.64 -3.69 6.28; Si -5.64 -1.18 7.25; Si -3.76 4.45 7.22; Si 3.76 4.45 7.22; Si 1.87 -3.04 -8.63; Si -1.89 -3.04 -8.63; Si -5.63 5.11 5.44; Co 5.63 -1.17 -7.51; Co 5.63 5.11 -5.74; Si 5.63 3.19 -7.00; Co -0.01 -4.30 -8.52; Co 1.88 -5.56 7.63; Co -1.88 -5.56 7.63; Co 1.87 -0.53 9.47; Co -1.88 -0.53 9.47; Co 3.76 2.60 8.59; Co -3.76 2.60 8.59; Si 3.75 2.55 -8.75; Si -3.77 2.55 -8.75; Si 1.87 -5.60 -7.90; Si -1.89 -5.60 -7.90; Si 3.75 -1.79 8.97; Si -3.76 -1.79 8.97; Si 3.76 -4.30 8.09; Si -3.76 -4.30 8.09; Si 1.88 3.86 9.00; Si -0.01 0.72 9.94; Si -1.88 3.86 9.00; Si 5.64 1.34 8.14; Si 1.87 -0.65 -9.80; Si -1.89 -0.65 -9.80; Co -0.01 0.68 -10.02; Co 1.87 3.79 -9.27; Co -1.89 3.79 -9.27; Co 3.75 -4.30 -8.52; Co -3.77 -4.30 -8.52; Si 3.75 0.72 9.95; Si -3.76 0.72 9.95; Si 1.87 1.86 -10.38; Si -1.89 1.86 -10.38; Co 3.75 0.68 -10.02; Co -3.77 0.68 -10.02; Si 5.63 -3.04 -8.63; Si -0.01 4.94 -9.55; Co -0.01 -3.67 10.28; Co 5.64 -5.56 7.63; Co 5.63 -0.53 9.47; Si 1.87 -2.44 10.74; Si -1.89 -2.44 10.74; Si 1.87 -4.94 9.85; Si -1.89 -4.94 9.85; Si 5.63 -5.60 -7.90; Si -0.01 3.21 10.78; Si 5.63 3.86 9.00; Si 5.63 -0.65 -9.80; Si 3.75 4.94 -9.55; Si -3.77 4.94 -9.55; Co 5.63 3.79 -9.27; Co 3.75 -3.67 10.29; Co -3.77 -3.67 10.29; Si 1.87 -3.78 -10.86; Si -1.89 -3.78 -10.86; Si -0.01 -0.70 -11.70; Si 1.87 0.04 11.64; Si -1.89 0.04 11.64; Si 3.75 3.21 10.78; Si -3.77 3.21 10.78; Si 5.63 1.86 -10.38; Co 1.87 4.47 11.25; Co -1.89 4.47 11.25; Co 1.87 -1.85 -11.97; Co -1.89 -1.85 -11.97; Co -0.01 -4.96 -11.22; Si 3.75 -0.70 -11.70; Si -3.77 -0.70 -11.70; Co -0.01 1.34 12.25; Si 5.63 -2.44 10.74; Si 5.63 -4.94 9.86; Si 1.87 4.99 -11.44; Si -1.89 4.99 -11.44; Si 1.87 2.60 12.36; Si -1.89 2.60 12.36; Si 5.63 -3.78 -10.86; Co 3.75 -4.96 -11.22; Co -3.77 -4.96 -11.22; Si -0.01 -3.08 12.48; Si -0.01 -5.56 11.61; Co 3.75 1.34 12.25; Co -3.77 1.34 12.25; Si 5.63 0.04 11.64; Co 5.63 4.47 11.25; Co 5.63 -1.85 -11.97; Si 3.75 -3.08 12.48; Si -3.77 -3.08 12.48; Si 3.75 -5.56 11.61; Si -3.77 -5.56 11.61; Si 5.63 4.99 -11.44; Si 5.63 2.60 12.36"}, "run_times": ["relaxations with the learned potential PET-MAD, which propose the guest's sites, 3 runs (96 to 252 atoms): 56 to 776 s each on 16 vCPUs (AMD EPYC, Intel Xeon).", "r²SCAN relaxation, 3 runs (96 atoms): 70 to 102 s each on 8 vCPUs (AMD EPYC).", "r²SCAN single point, with a search for lower electronic states, in the DFT code, 2 runs (96 atoms): 477 to 558 s each on 8 vCPUs (AMD EPYC).", "PBEsol stresses of the perfect crystal, for its lattice, in the DFT code (3 atoms): 6 s on 16 vCPUs (AMD EPYC).", "PBEsol single point, with a search for lower electronic states, in the DFT code, 2 runs (96 atoms): 176 to 271 s each on 8 vCPUs (AMD EPYC).", "RPBE stresses of the perfect crystal, for its lattice, in the DFT code (3 atoms): 6 s on 16 vCPUs (AMD EPYC).", "RPBE single point, with a search for lower electronic states, in the DFT code, 2 runs (96 atoms): 163 to 265 s each on 8 vCPUs (AMD EPYC).", "r²SCAN relaxation (252 atoms): 13 s on one H200.", "r²SCAN relaxation, 14 runs (252 atoms): 223 to 794 s each on 16 vCPUs (AMD EPYC, Intel Xeon).", "r²SCAN single point, with a search for lower electronic states, in the DFT code, 2 runs (252 atoms): 66 to 96 s each on one H200.", "r²SCAN single point, with a search for lower electronic states, in the DFT code, 6 runs (252 atoms): 749 to 1,073 s each on 32 vCPUs (AMD EPYC).", "PBEsol single point, with a search for lower electronic states, in the DFT code, 3 runs (252 atoms): 34 to 45 s each on one H100.", "PBEsol single point, with a search for lower electronic states, in the DFT code, 2 runs (252 atoms): 31 to 41 s each on one H200.", "RPBE single point, with a search for lower electronic states, in the DFT code, 3 runs (252 atoms): 49 to 61 s each on one H100.", "RPBE single point, with a search for lower electronic states, in the DFT code, 2 runs (252 atoms): 40 to 48 s each on one H200.", "r²SCAN relaxation, 6 runs (252 atoms): 19 to 30 s each on one H100.", "r²SCAN single point, with a search for lower electronic states, in the DFT code, 3 runs (252 atoms): 104 to 133 s each on one H100."]}